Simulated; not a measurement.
{"material": "amorphous Lu₀.₅Zr₀.₅O₁.₅N₀.₁₇ on Ge", "family": "amorphous insulators on silicon, germanium and other cubic channels", "design": {"channel": "Ge", "host": "Zr", "guest": "Lu", "share": 0.5, "nitrogen": 0.1}, "what": "one cell of amorphous Lu₀.₅Zr₀.₅O₁.₅N₀.₁₇", "formula": "Lu19Zr19N7O56", "method": "Quenched from the melt with the learned potential PET-MAD, which also gave the vibrations, and relaxed with its cell in r²SCAN (our DFT code). The gap with vibrations is from one snapshot, so its difference from the gap at rest is noisy. A gap is at Γ. It passes over one filled level for every 20 anions, and up to as many empty ones that are spread over fewer than ten atoms. The optical permittivity is from r²SCAN in VASP.", "check_against_measurements": {"summary": "This method failed its check, against internal photoemission from one group on 12 channels and photoemission from seven groups on silicon. Between channels, a change in the insulator's conduction edge over the channel's valence edge was 0.68 eV off (root mean square), where 0.5 was allowed and predicting no change gives 0.70. A change of insulator was 0.69 eV off for electrons, against 0.64, and 0.87 for holes, against 0.92. Without silica, both were about twice as far off as predicting no change. Against internal photoemission, the conduction edges of insulators other than silica lay 0.5 eV too low on silicon, on average, and 0.5 eV too high on germanium. Barriers for holes were 0.7 eV too high on average, and Al₂O₃'s and HfO₂'s on silicon 0.9 to 2.3 eV too high. Nine of the alloy channels weren't compared, SiGe among them. The channel's gap, which the barrier for electrons subtracts, is unchecked, as are the density, the permittivity and the bonds.", "properties": {}}, "caveats": ["By our own rule, a cell is partly crystallised if its cations' strongest Bragg peak is over half a perfect crystal's. Glassy ones have 0.15 to 0.4 of it, and some lie between.", "The hybrid's gaps of these glasses can miss those of real films by about 2 eV either way. Silica's is 9.9 eV against a measured 8.9 (Afanas'ev and Stesmans, 2000)."], "quench_ps": 13.8, "partly_crystallised": true, "density_g_cm3": 7.621, "optical_permittivity_zz": 4.573, "gap_ev": {"r2scan": 3.031, "hse06": 3.909, "dielectric_dependent_pbe0": 4.394, "dielectric_dependent_pbe0_with_vibrations": 4.343}, "cations": {"Lu": {"anions_around": 6.632, "median_bond_angstrom": 2.263}, "Zr": {"anions_around": 6.421, "median_bond_angstrom": 2.151}}, "largest_force_left_ev_angstrom": 0.05, "structure_from_learned_potential": {"lattice_angstrom": [[11.0, 0.0, 0.0], [0.0, 11.0, 0.0], [0.0, 0.0, 11.0]], "sites_fractional": [["O", 0.3788, 0.1774, 0.0901], ["Lu", 0.0572, 0.9951, 0.1041], ["Lu", 0.4801, 0.6329, 0.3407], ["Lu", 0.6235, 0.9089, 0.2714], ["O", 0.4761, 0.9503, 0.1415], ["O", 0.9587, 0.4192, 0.5645], ["O", 0.3863, 0.1288, 0.8489], ["Lu", 0.9355, 0.1565, 0.8708], ["Lu", 0.2576, 0.9801, 0.7974], ["Zr", 0.4699, 0.37, 0.1775], ["O", 0.0224, 0.9675, 0.5516], ["O", 0.8701, 0.9828, 0.8053], ["Lu", 0.3169, 0.3423, 0.4331], ["Zr", 0.8256, 0.5973, 0.7648], ["O", 0.5588, 0.4273, 0.0116], ["O", 0.1667, 0.7248, 0.497], ["O", 0.2758, 0.3604, 0.8297], ["O", 0.8648, 0.6075, 0.391], ["Zr", 0.4302, 0.9393, 0.5246], ["N", 0.7498, 0.1967, 0.7654], ["Zr", 0.7141, 0.0249, 0.7026], ["Lu", 0.9559, 0.8506, 0.6921], ["O", 0.2303, 0.9223, 0.1547], ["O", 0.2267, 0.2971, 0.6061], ["N", 0.3289, 0.7229, 0.2491], ["Zr", 0.6788, 0.3363, 0.8791], ["O", 0.0004, 0.2062, 0.6831], ["Zr", 0.1782, 0.8182, 0.3278], ["O", 0.384, 0.8955, 0.9141], ["Lu", 0.7538, 0.4643, 0.3141], ["N", 0.8289, 0.2943, 0.9878], ["O", 0.1299, 0.4352, 0.3729], ["Zr", 0.6649, 0.6134, 0.0565], ["O", 0.6336, 0.9399, 0.8905], ["O", 0.1187, 0.0545, 0.9155], ["O", 0.9154, 0.6707, 0.6134], ["O", 0.3518, 0.8379, 0.6625], ["Lu", 0.2123, 0.2691, 0.0075], ["O", 0.8674, 0.0507, 0.0505], ["O", 0.797, 0.8918, 0.5905], ["N", 0.7443, 0.1144, 0.5292], ["Zr", 0.8741, 0.0007, 0.4394], ["Zr", 0.7676, 0.1953, 0.1321], ["O", 0.0509, 0.3106, 0.9093], ["O", 0.2787, 0.9512, 0.4118], ["O", 0.5097, 0.0405, 0.3903], ["Lu", 0.2188, 0.5441, 0.2019], ["O", 0.4424, 0.2412, 0.3155], ["O", 0.8797, 0.3182, 0.2321], ["Lu", 0.0541, 0.7059, 0.9338], ["O", 0.5981, 0.547, 0.2134], ["N", 0.3779, 0.4733, 0.3046], ["Zr", 0.8359, 0.2717, 0.6029], ["O", 0.3109, 0.0772, 0.6296], ["O", 0.0755, 0.6622, 0.2842], ["O", 0.6568, 0.6584, 0.6934], ["O", 0.5125, 0.3757, 0.7785], ["O", 0.6466, 0.3036, 0.2393], ["O", 0.9696, 0.1723, 0.4204], ["Lu", 0.4058, 0.4979, 0.9049], ["O", 0.9927, 0.5339, 0.8633], ["O", 0.0139, 0.9144, 0.2926], ["O", 0.2276, 0.6671, 0.0189], ["O", 0.6226, 0.1776, 0.0106], ["O", 0.7875, 0.8465, 0.3613], ["Lu", 0.5931, 0.4565, 0.6077], ["Zr", 0.3513, 0.7918, 0.0808], ["Zr", 0.2395, 0.6914, 0.6671], ["Zr", 0.0531, 0.2831, 0.2884], ["O", 0.3228, 0.4236, 0.069], ["Lu", 0.5112, 0.7859, 0.7912], ["Zr", 0.4888, 0.0564, 0.9859], ["O", 0.7291, 0.0777, 0.2836], ["Lu", 0.8959, 0.7399, 0.2316], ["O", 0.388, 0.6202, 0.7485], ["Lu", 0.0943, 0.3819, 0.7287], ["O", 0.1348, 0.7969, 0.78], ["O", 0.2102, 0.1946, 0.371], ["Lu", 0.7344, 0.7213, 0.5086], ["O", 0.6224, 0.5682, 0.4554], ["O", 0.8426, 0.5594, 0.1384], ["Lu", 0.3396, 0.0796, 0.2597], ["N", 0.7135, 0.7885, 0.1161], ["O", 0.5383, 0.8065, 0.4316], ["O", 0.1503, 0.5401, 0.6331], ["O", 0.7107, 0.3481, 0.4739], ["O", 0.4752, 0.3006, 0.552], ["O", 0.5504, 0.9506, 0.6648], ["Zr", 0.9378, 0.4338, 0.0205], ["O", 0.4993, 0.6797, 0.978], ["O", 0.9741, 0.8197, 0.0626], ["O", 0.7537, 0.4207, 0.707], ["Zr", 0.3755, 0.2537, 0.7099], ["Zr", 0.6179, 0.1975, 0.3989], ["Lu", 0.1327, 0.1273, 0.5388], ["N", 0.8619, 0.7504, 0.857], ["O", 0.0863, 0.4117, 0.1294], ["Zr", 0.0323, 0.5673, 0.4778], ["O", 0.7521, 0.5156, 0.9206], ["O", 0.114, 0.1729, 0.1556], ["Zr", 0.7988, 0.8829, 0.9717]]}, "structure_after_r2scan": {"lattice_angstrom": [[10.918, 0.306, 0.312], [0.306, 11.062, -0.307], [0.312, -0.307, 10.944]], "sites_fractional": [["O", 0.3678, 0.1758, 0.1044], ["Lu", 0.0548, 0.9925, 0.1012], ["Lu", 0.4694, 0.6312, 0.3469], ["Lu", 0.6263, 0.9115, 0.27], ["O", 0.478, 0.9503, 0.1412], ["O", 0.9445, 0.4483, 0.606], ["O", 0.3685, 0.1358, 0.864], ["Lu", 0.9339, 0.1532, 0.8667], ["Lu", 0.2604, 0.9722, 0.7996], ["Zr", 0.464, 0.341, 0.1656], ["O", 0.0254, 0.9619, 0.5376], ["O", 0.8673, 0.982, 0.801], ["Lu", 0.3092, 0.3465, 0.4349], ["Zr", 0.841, 0.5829, 0.747], ["O", 0.5585, 0.4423, 0.0237], ["O", 0.1787, 0.7217, 0.4967], ["O", 0.2702, 0.373, 0.8261], ["O", 0.8622, 0.6016, 0.3911], ["Zr", 0.4311, 0.9406, 0.5302], ["N", 0.7528, 0.2002, 0.7672], ["Zr", 0.7117, 0.03, 0.703], ["Lu", 0.9653, 0.8488, 0.6844], ["O", 0.2291, 0.9224, 0.1614], ["O", 0.229, 0.284, 0.6056], ["N", 0.3248, 0.7202, 0.2438], ["Zr", 0.6789, 0.3474, 0.8812], ["O", 0.9989, 0.2095, 0.6774], ["Zr", 0.1743, 0.8269, 0.3324], ["O", 0.3842, 0.8987, 0.9188], ["Lu", 0.7439, 0.4686, 0.3197], ["N", 0.8227, 0.2959, 0.9914], ["O", 0.1209, 0.4333, 0.3731], ["Zr", 0.6705, 0.6225, 0.0572], ["O", 0.634, 0.9405, 0.8897], ["O", 0.1079, 0.0377, 0.911], ["O", 0.9197, 0.6815, 0.6018], ["O", 0.3699, 0.8217, 0.6614], ["Lu", 0.214, 0.2637, 0.0027], ["O", 0.8658, 0.0496, 0.0473], ["O", 0.8003, 0.8945, 0.587], ["N", 0.7371, 0.1181, 0.5328], ["Zr", 0.8736, 0.999, 0.4362], ["Zr", 0.7627, 0.1991, 0.1345], ["O", 0.0538, 0.2981, 0.9045], ["O", 0.2746, 0.9546, 0.4197], ["O", 0.5078, 0.0427, 0.4029], ["Lu", 0.2204, 0.5397, 0.2001], ["O", 0.4421, 0.2332, 0.319], ["O", 0.8747, 0.3183, 0.2334], ["Lu", 0.063, 0.6955, 0.9215], ["O", 0.6147, 0.5859, 0.2251], ["N", 0.3773, 0.4667, 0.2968], ["Zr", 0.8312, 0.2732, 0.604], ["O", 0.3059, 0.0698, 0.639], ["O", 0.0745, 0.6699, 0.296], ["O", 0.6709, 0.6667, 0.6947], ["O", 0.5083, 0.3604, 0.7921], ["O", 0.6378, 0.3159, 0.2473], ["O", 0.9632, 0.1804, 0.4282], ["Lu", 0.4008, 0.5049, 0.9121], ["O", 0.0016, 0.5241, 0.863], ["O", 0.008, 0.9221, 0.2887], ["O", 0.2463, 0.6569, 0.0021], ["O", 0.606, 0.1842, 0.0301], ["O", 0.7859, 0.8471, 0.3591], ["Lu", 0.5719, 0.4709, 0.6236], ["Zr", 0.3554, 0.7888, 0.0786], ["Zr", 0.2581, 0.6776, 0.6552], ["Zr", 0.0459, 0.2816, 0.2893], ["O", 0.3232, 0.4113, 0.0624], ["Lu", 0.5248, 0.7885, 0.7905], ["Zr", 0.4862, 0.0544, 0.9877], ["O", 0.7253, 0.0826, 0.2826], ["Lu", 0.8978, 0.7357, 0.2249], ["O", 0.4119, 0.5931, 0.7239], ["Lu", 0.0924, 0.3819, 0.7272], ["O", 0.1456, 0.7881, 0.7721], ["O", 0.2054, 0.1972, 0.3675], ["Lu", 0.7284, 0.7245, 0.5055], ["O", 0.607, 0.5703, 0.4674], ["O", 0.8479, 0.564, 0.1345], ["Lu", 0.3446, 0.0725, 0.2697], ["N", 0.7198, 0.7962, 0.1072], ["O", 0.5398, 0.8063, 0.4252], ["O", 0.1669, 0.5307, 0.6171], ["O", 0.7133, 0.3497, 0.4757], ["O", 0.4725, 0.3074, 0.554], ["O", 0.5451, 0.9627, 0.6713], ["Zr", 0.9393, 0.4279, 0.0193], ["O", 0.5066, 0.6849, 0.9685], ["O", 0.9813, 0.8145, 0.0586], ["O", 0.7337, 0.4236, 0.7118], ["Zr", 0.3729, 0.2515, 0.7153], ["Zr", 0.6125, 0.2067, 0.409], ["Lu", 0.1342, 0.1199, 0.5331], ["N", 0.8792, 0.7436, 0.845], ["O", 0.0865, 0.411, 0.1276], ["Zr", 0.0362, 0.5794, 0.4769], ["O", 0.7619, 0.5188, 0.9154], ["O", 0.1027, 0.1718, 0.1476], ["Zr", 0.8077, 0.8801, 0.9641]]}, "run_times": ["r²SCAN and HSE06 on the channel's crystal in our DFT code (8 atoms): 44 s on 16 vCPUs (Intel Xeon).", "melt, quench and vibrations of the glass with PET-MAD, 6 runs (101 atoms): 2,057 to 2,162 s each on 4 vCPUs (AMD EPYC).", "r²SCAN relaxation of the glass in our DFT code, 6 runs (101 atoms): 250 to 1,208 s each on 16 vCPUs (AMD EPYC, Intel Xeon).", "levels of the glass in our DFT code, once with HSE06 and twice with dielectric-dependent PBE0, 6 runs (101 atoms): 399 to 893 s each on 16 vCPUs (AMD EPYC, Intel Xeon).", "melt and quench of the insulator on the channel with PET-MAD, 10 runs (226 atoms): 784 to 1,295 s each on 16 vCPUs (AMD EPYC, Intel Xeon).", "r²SCAN relaxation of the stack in our DFT code, 10 runs (226 atoms): 299 to 647 s each on 16 vCPUs (AMD EPYC)."]}